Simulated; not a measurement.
{"formula": "CsYCoBr6", "space_group": "C2", "property": "orbital make-up of the electronic states", "method": {"name": "r²SCAN+U+rVV10 (U = 2.3 eV on Co), with Löwdin's projections of the states", "program": "our DFT code", "known_error": "In our tests on eleven compounds of Cr to Ni, VASP's U, which acts on other orbitals than our DFT code's, gave the d states 1 to 9 points more of the valence edge, in one made the lowest empty state another band's, and moved the d states' centre up by up to 0.4 eV and the anion's p down by up to 0.6 in the five where those were compared, while another choice of orbitals often changes a share by 10 to 60% of itself."}, "notes": ["Our DFT code projects the states on free atoms' orbitals, made orthogonal by Löwdin's method, and our own script averages over energy, so counts and shares are approximate.", "A shell's centre is the mean energy of the middle 80% of its filled states, over all its element's atoms, and its marks are the means around their 10% and 90% points. Its count includes its share of the bonds, so a formally empty shell has one too.", "Energies are from the valence-band top, and states are counted down to −12 eV, or −17 for Cs 5p, Y 4d and Br 4p. A shell may have gaps between its marks, so its centre is a mean and needn't be a level. Weight in a distant band can pull a mark far out, and the centre too.", "The U lowers the filled states of the shell that it acts on and raises the empty ones, so these figures depend on its size.", "The shares of the highest filled and the lowest empty state are means over any states that are degenerate with them. Those within 0.3 eV can differ, since a flatter band nearby can outweigh that state.", "The rest of the states lies in shells that aren't named, such as most elements' outer s, or in no orbital, as between the atoms. Most metals' empty p shells aren't projected on, so their neighbours' counts and shares take in part of that weight.", "The empty d shell of Cs isn't projected on, so the other atoms' shares take in part of that weight.", "The d shell of Y is wide enough to take in part of the neighbours' states, so its weight in the filled states can be too high.", "These states are calculated without spin–orbit coupling, which would split Br 4p and Cs 5p.", "The remaining notes are on the crystal's structure and ground state.", "The crystal's structure is within 0.1 Å of space group P312.", "In our tests on five chlorides and bromides, the gap in r²SCAN with a U was up to 1.5 eV too narrow.", "r²SCAN+U+rVV10 can choose the wrong magnetic order, or give one to a crystal that really has none.", "With a U, an order of the d orbitals can distort a crystal far more than it really does."], "caution": "The crystal's structure or ground state is in some doubt; see the notes after the results.", "structure": {"cell": {"a": 6.926, "b": 12.06, "c": 8.101, "beta": 90.01}, "sites": [["Cs", "2a", 0, 0, 0], ["Y", "2b", 0, 0.6662, 0.5], ["Co", "2b", 0, 0.3335, 0.5], ["Br", "4c", 0.1299, 0.4906, 0.3059], ["Br", "4c", 0.1666, 0.1867, 0.3093], ["Br", "4c", 0.1956, 0.8222, 0.3085]], "relaxed_in": "r²SCAN+U+rVV10 (U = 2.3 eV on Co)", "starting_structure": "a calculated one from the Alexandria database"}, "values": {"filled_shells": {"Cs 5p": {"electrons_per_atom": 6.0, "centre_eV": -6.65, "lower_mark_eV": -6.7, "upper_mark_eV": -6.6}, "Y 4d": {"electrons_per_atom": 1.6, "centre_eV": null, "lower_mark_eV": null, "upper_mark_eV": -0.8}, "Co 3d": {"electrons_per_atom": 7.3, "centre_eV": -3.13, "lower_mark_eV": -4.6, "upper_mark_eV": -0.7}, "Br 4p": {"electrons_per_atom": 5.5, "centre_eV": -1.35, "lower_mark_eV": -2.8, "upper_mark_eV": -0.3}}, "shares_within_0.3_eV_of_the_valence_band_top_percent": {"Br 4p": 88, "Co 3d": 10, "the rest": 1}, "shares_within_0.3_eV_of_the_conduction_band_bottom_percent": {"Co 3d": 94, "Br 4p": 3, "Y 4d": 1, "the rest": 2}, "shares_of_the_highest_filled_state_percent": {"Br 4p": 90, "Co 3d": 9, "the rest": 1}, "shares_of_the_lowest_empty_state_percent": {"Co 3d": 94, "Br 4p": 2, "Y 4d": 2, "the rest": 2}, "other_spins_edge_below_the_valence_band_top_eV": 0.12, "other_spins_edge_above_the_conduction_band_bottom_eV": 1.35, "top_and_bottom_have_opposite_spins": true}, "ground_state": {"method": "r²SCAN+U+rVV10", "program": "our DFT code", "energy_above_hull_meV_per_atom": 56, "magnetic_order": "ferromagnetic", "kind_of_order_is_decided_in_this_method": false}, "notes_on_the_results": {"notes": ["Part of Y 4d lies far down, among the s bands, which pull its lower mark down to −13.3 eV, and can pull its centre too, which comes out at −2.98 eV, so neither is given as a value.", "The highest energy at which Cs 5p holds most of the states is −6.58 eV, and the next band begins 1.95 eV above that.", "The remaining notes are on the crystal's structure and ground state.", "The crystal's relaxation began in space group P312 with 9 atoms in the primitive cell, and didn't keep that symmetry.", "The magnetic order is undecided, since the lowest states are too close to rank with confidence.", "The gap depends on the order: in r²SCAN+U+rVV10 and on the same k-points, another state, with opposed spins and no net moment, has a gap that is 0.07 eV wider.", "The electrons with a U may settle in several states, and this is the lowest that a search found in this cell."]}, "run_times": {"this_property": ["Our DFT code, r²SCAN+U+rVV10 single point with density of states (9 atoms, 48 k-points, 567-point k-mesh for the density of states, spin-polarised): 2.4 min on 16 vCPUs (Intel Xeon)."]}}